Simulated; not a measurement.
{"formula": "Mg7NiSi4O16", "space_group": "P-1", "property": "refractive index and optical absorption", "method": {"name": "r²SCAN+U by independent particles, moved to HSE06's gap, without excitons, local fields, phonons or spin–orbit coupling", "program": "dft", "known_error": "We have no test on magnets, and in our tests on 54 other crystals with direct gaps over 1.2 eV, it missed the refractive index measured below the gap by 3% on average."}, "notes": ["In a magnet one shift for all transitions is crude, and those within an ion's own shell, which colour many such crystals, are missing.", "The onsets share the error of HSE06's gap. In our tests on 44 magnetic insulators of 3d metals, HSE06 missed the measured gap, mostly an edge of absorption, by 0.7 eV on average, and was usually too wide.", "The remaining notes are on the crystal's structure and ground state.", "In our tests on oxides of divalent Mn or Ni, the gap in r²SCAN with a U was mostly too narrow, by up to 1.8 eV.", "r²SCAN+U can choose the wrong magnetic order, or give one to a crystal that really has none."], "caution": "The crystal's structure or ground state is in some doubt; see the notes after the results.", "values": {"refractive_index_at_long_wavelengths": 1.65, "electronic_permittivity": 2.72, "refractive_index_at_589_nm": 1.66, "refractive_index_at_589_nm_by_polarisation": {"at 19° from c": 1.65, "at 24° from b": 1.66, "at 16° from a": 1.68}, "birefringence_at_long_wavelengths": 0.034, "birefringence_at_589_nm": 0.036, "abbe_number": 71, "onset_of_direct_absorption_at_1_per_μm_eV": 6.25, "onset_above_band_gap_eV": 0.64, "onset_of_direct_absorption_at_10_per_μm_eV": 6.56, "direct_absorption_at_589_nm_per_μm": 0, "efficiency_of_an_ideal_solar_cell_0.5_μm_thick_by_direct_absorption_percent": 0.0}, "structure": {"cell": {"a": 4.75, "b": 5.962, "c": 10.192, "alpha": 89.88, "beta": 89.9, "gamma": 90.03}, "sites": [["Mg", "1a", 0, 0, 0], ["Mg", "1c", 0, 0.5, 0], ["Mg", "1f", 0.5, 0, 0.5], ["Mg", "2i", 0.0095, 0.7509, 0.7236], ["Mg", "2i", 0.4904, 0.7487, 0.2235], ["Ni", "1h", 0.5, 0.5, 0.5], ["Si", "2i", 0.0746, 0.2513, 0.5936], ["Si", "2i", 0.4256, 0.2497, 0.0937], ["O", "2i", 0.2202, 0.2504, 0.4458], ["O", "2i", 0.2236, 0.0334, 0.6626], ["O", "2i", 0.2236, 0.4686, 0.6634], ["O", "2i", 0.2344, 0.7502, 0.9084], ["O", "2i", 0.266, 0.7512, 0.4073], ["O", "2i", 0.2754, 0.4671, 0.1627], ["O", "2i", 0.2758, 0.0318, 0.1629], ["O", "2i", 0.2784, 0.2502, 0.9464]], "relaxed_in": "r²SCAN+U (U = 2.4 eV on Ni)", "starting_structure": "a guess, made by putting other elements into another crystal's structure, and relaxing or resizing it with learned potentials"}, "ground_state": {"method": "r²SCAN+U", "program": "dft", "energy_above_hull_meV_per_atom": 0, "magnetic_order": "ferromagnetic", "kind_of_order_is_decided_in_this_method": false}, "notes_on_the_results": {"notes": ["Every transition is moved up by 1.17 eV, which makes the least direct gap 6.00 eV, as in HSE06. The band gap in HSE06 is 5.61 eV, and without a phonon or the flip of a spin nothing is absorbed between the two.", "The transition across r²SCAN+U's least direct gap, at Γ, is forbidden or nearly so: its Kane energy 2|p|²/m is under 0.01 eV. The first transition at that point whose mean Kane energy is 1 eV or more lies 1.26 eV higher.", "Some polarisation reaches 1 per μm at 6.19 eV, and at 6.48 eV all of them do, a spread of 0.30 eV. The first polarisation lies at 28° from b and the last at 37° from b, 27° apart.", "Up to 13 eV, the mean ε₂, smoothed by 0.1 eV, has a peak of 0.55 at 6.6 eV.", "The remaining notes are on the crystal's structure and ground state.", "The magnetic order is undecided, since the lowest states are too close to rank with confidence.", "The gap depends on the order: in r²SCAN+U and on the same k-points, another state, with opposed spins and no net moment, has a gap that is 0.09 eV wider."]}, "run_times": {"this_property": ["HSE06 single point with band energies (28 atoms, 16 k-points, bands at 6 k-points, spin-polarised): 59 s on 16 vCPUs (AMD EPYC).", "r²SCAN+U single point with independent-particle optics (28 atoms, 128 k-points, 176 bands, k·p interpolation between the k-points, spin-polarised): 1.7 min on 16 vCPUs (AMD EPYC).", "r²SCAN+U single point with independent-particle optics (28 atoms, 128 k-points, 1 k-point for the optics, 52 empty bands, spin-polarised): 79 s on 16 vCPUs (AMD EPYC).", "Together these used 64 vCPU-minutes."]}}